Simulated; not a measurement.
{"material": "amorphous Si₉₅La₅ oxide", "nominal_atomic_percent": {"La": 1.68, "O": 66.39, "Si": 31.93}, "how_its_cells_were_made": "The learned potential PET-MAD-S 1.6 cooled 6 melts of about 101 atoms (starting temperature 4400 to 4500 K) at 96 to 99 K/ps, with its pressure corrected to DFT's, to 45% of their starting temperature, and then to 300 K in a few ps. VASP, in r²SCAN+rVV10 without spin, then relaxed each glass's atoms and volume at 0 K. Springs kept the hot anions from pairing. So fast a quench leaves more disorder than a real glass has, and the composition may really crystallise or unmix.", "cell": "Number 6 of 6. One cell's values scatter about the glass's.", "atoms_in_the_cell": {"La": 2, "O": 67, "Si": 32}, "structure": {"method": "A learned potential's quench, last relaxed in r²SCAN+rVV10 by our DFT code.", "cubic_cell_side_angstrom": 11.404, "positions_angstrom": {"La": [[7.34, 5.09, 5.73], [1.32, 8.41, 11.3]], "O": [[0.01, 6.53, 8.65], [11.01, 6.92, 11.21], [6.66, 8.41, 1.87], [8.84, 2.83, 8.29], [6.24, 0.73, 5.04], [5.01, 0.16, 9.55], [4.5, 3.5, 1.89], [4.72, 6.13, 6.01], [4.08, 8.06, 7.5], [6.42, 3.06, 3.78], [8.25, 1.31, 3.26], [6.86, 5.67, 9.73], [9.47, 0.68, 1.03], [10.75, 4.56, 5.01], [8.47, 8.84, 3.79], [10.67, 0.33, 3.42], [2.44, 1.02, 9.3], [8.82, 5.18, 7.27], [2.08, 7.45, 1.81], [7.2, 0.87, 11.01], [1.68, 1.37, 4.02], [10.43, 2.69, 2.41], [2.33, 7.04, 9.82], [8.96, 7.23, 9.69], [9.28, 0.52, 7.17], [8.18, 2.43, 5.66], [3.5, 7.41, 4.04], [7.0, 9.98, 6.46], [6.24, 7.37, 4.29], [5.11, 5.23, 3.68], [5.86, 3.6, 6.47], [10.84, 5.24, 2.47], [1.5, 4.47, 9.52], [1.46, 9.09, 3.78], [11.1, 3.79, 7.47], [10.78, 8.78, 5.35], [1.05, 10.74, 10.87], [2.66, 2.98, 11.37], [6.82, 1.38, 7.62], [0.36, 3.96, 0.46], [8.47, 7.84, 6.18], [9.66, 6.65, 4.25], [1.49, 3.68, 2.9], [4.64, 5.65, 8.56], [0.42, 2.0, 10.21], [8.18, 9.94, 0.33], [4.44, 10.13, 5.8], [6.6, 8.07, 10.75], [6.99, 7.99, 8.22], [1.66, 3.53, 5.58], [5.74, 3.28, 9.02], [9.2, 9.58, 8.01], [4.83, 4.43, 11.0], [3.25, 10.48, 8.01], [4.26, 1.6, 7.51], [5.6, 10.38, 0.38], [6.12, 9.94, 3.89], [3.77, 2.98, 4.26], [9.33, 0.03, 9.86], [0.99, 6.56, 4.16], [0.06, 11.29, 8.51], [2.34, 5.97, 7.43], [4.85, 1.66, 0.24], [1.99, 8.94, 6.29], [10.99, 2.0, 5.48], [9.91, 4.79, 9.7], [0.62, 10.98, 5.53]], "Si": [[5.51, 4.77, 9.58], [8.31, 1.79, 7.2], [7.36, 7.21, 9.62], [2.0, 7.59, 3.36], [11.0, 5.77, 3.97], [7.92, 8.91, 7.27], [5.94, 10.56, 5.37], [9.69, 4.21, 8.21], [2.17, 2.91, 4.16], [8.57, 0.04, 11.26], [4.78, 6.6, 4.46], [0.27, 0.83, 4.6], [0.86, 9.43, 5.24], [6.9, 8.63, 3.43], [10.33, 6.38, 9.9], [5.65, 0.43, 11.0], [9.87, 11.03, 8.4], [0.11, 3.85, 2.02], [7.26, 1.82, 4.43], [1.24, 3.34, 10.66], [5.62, 2.5, 7.6], [9.7, 1.26, 2.51], [3.88, 6.46, 7.41], [3.44, 9.39, 6.87], [3.75, 0.49, 8.58], [0.97, 0.49, 9.79], [4.2, 3.14, 0.35], [0.09, 3.48, 5.95], [1.55, 5.99, 8.9], [6.74, 9.21, 0.47], [9.41, 8.1, 4.89], [4.94, 3.65, 3.39]]}}, "density": {"method": "The volume that VASP's r²SCAN+rVV10 gave after the learned potential's quench.", "known_error": "It was 4% from the measured density (root mean square) in 45 oxide glasses and dense films.", "g_per_cm3": 2.52}, "thermal_conductivity": {"method": "Calculated by the harmonic theory of Allen and Feldman, in r²SCAN+rVV10 without spin, by our plane-wave PAW DFT code. That relaxed the cell's atoms again at its volume, to 0.003 eV/Å, and found its force constants by perturbation theory, at 500 eV and Γ. They were interpolated to 4×4×4 wavevectors, with the long-ranged forces of the Born charges. A mode's diffusivity sums its couplings to the others by the heat flux, and we gave that sum's delta function a Gaussian's standard deviation of 1.5 meV, which is four spacings of the lower half of the modes. The modes have Bose–Einstein statistics, and the structure is frozen at every temperature. Anharmonicity, the long free paths of sound waves, any electrons' heat and a film's interfaces are left out.", "known_error": "It usually reads low, and it failed its check on films. For about 55 bulk oxide glasses at room temperature, it gave a median 0.8 of the measured value, and 0.65 to 1.1 for eight in ten. About a quarter of those were measured as diffusivities, which we multiplied by our own heat capacities. For 19 oxide and nitride films the median was 0.8 too, but that range was 0.5 to 1.6, and it predicted the changes between one laboratory's films no better than assuming none. In–Zn and In–Ga–Zn oxides read 0.45 to 0.75, and no oxide of Hf or Zr could be checked. Other temperatures are nearly unchecked, and the cold values can be much lower still, as Si₃N₄'s was at 100 K.", "cautions": ["Some of these results are doubtful; see the notes after them."], "at_300_k_w_per_m_k": 0.976, "along_x_y_and_z_at_300_k_w_per_m_k": [0.965, 1.02, 0.938], "by_temperature_w_per_m_k": {"100 K": 0.504, "150 K": 0.687, "200 K": 0.814, "250 K": 0.906, "300 K": 0.976, "400 K": 1.07, "500 K": 1.13, "600 K": 1.17}, "notes_on_the_results": {"cautions": ["In this cell, some interpolated modes away from Γ are imaginary, and are left out."]}}, "dielectric_response": {"method": "Perturbation theory in r²SCAN+rVV10 by our DFT code, on a shifted 2×2×2 mesh, with the ions' part from the harmonic modes at Γ. One soft mode can dominate that part in a cell.", "known_error": "These weren't themselves checked against measurements. In 356 oxide cells both constants were a median 2% above those of a method in VASP, whose static constant erred by about 25% against measured oxides. That one was 1.6 to 1.8 times too high for five of nine films with much La or Zr, and only 0.4 to 0.6 of the four highest measured constants, those of Nb₂O₅, SrTa₂O₆, LaLuO₃ and a bismuth borate.", "electronic_dielectric_constant": 2.28, "static_dielectric_constant": 4.65, "mean_born_charges_e": {"La": 3.63, "O": -1.66, "Si": 3.25}}, "run_times": ["r²SCAN+rVV10 relaxation, perturbation theory with a field and Allen–Feldman sums in our DFT code (101 atoms): 539 s on 16 vCPUs (AMD EPYC)."]}